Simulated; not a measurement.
{"formula": "Ta4CuP", "space_group": "P4/mcc", "property": "Bader charges", "method": {"name": "r²SCAN, with Bader's analysis of the density", "program": "our DFT code", "known_error": "In our tests on over 100 crystals, our DFT code's and VASP's mean charges of an element differed by 0.01 e in the median, and by about 0.3 e at most, in perchlorates, where our DFT code's match a calculation with all the electrons."}, "notes": ["A Bader charge is not an oxidation state: in a salt it's usually smaller, and in an alloy it also counts how the atoms share the space.", "Our own script averages the atoms' charges, and gives any maximum of the density on a bond between two like atoms of a non-metal or metalloid to those atoms.", "Electrons between the atoms, as in an electride, count as an atom's unless the density has a maximum there.", "The values leave out spin–orbit coupling."], "values": {"mean_charges_e": {"Ta": 0.69, "Cu": -1.19, "P": -1.55}, "mean_basin_volumes_Å3": {"Ta": 15.9, "Cu": 14.2, "P": 15.7}}, "structure": {"cell": {"a": 6.108, "c": 5.024}, "sites": [["Ta", "8m", 0.1644, 0.3415, 0], ["Cu", "2a", 0, 0, 0.25], ["P", "2c", 0.5, 0.5, 0.25]], "relaxed_in": "r²SCAN", "starting_structure": "a calculated one from the Alexandria database"}, "ground_state": {"method": "r²SCAN", "program": "our DFT code", "energy_above_hull_meV_per_atom": 69, "magnetic_order": "none"}, "run_times": {"this_property": ["Our DFT code, r²SCAN single point with Bader charges (12 atoms, 448 k-points): 61 s on 4 vCPUs (Intel Xeon)."]}}